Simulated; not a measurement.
{"material": "amorphous C₄₆Si₃₅B₁₁H₈ at 2.698 g/cm³", "nominal_atomic_percent": {"B": 11.0, "C": 46.0, "H": 8.0, "Si": 35.0}, "how_its_cells_were_made": "Learned potentials (NEPs) cooled 6 melts of about 106 atoms (starting temperature 3700 to 4000 K) at 8.2 to 33 K/ps, at the stated density. Of several coolings of each, the amorphous one of lowest energy was annealed by the learned potential PET-MAD. The amorphous ones were 5 from the NEP fitted to PBEsol. VASP, in r²SCAN+rVV10 without spin, then relaxed each glass's atoms at 0 K. Springs hindered gas molecules from forming while it was hot. The density is an input. So fast a quench leaves far more dangling bonds than a real film has, and the composition may really crystallise or unmix.", "remarks": ["Some of these results are doubtful; see the notes after them."], "cells": 5, "density": {"method": "It's an input.", "g_per_cm3": 2.7}, "pressure": {"method": "The static pressure at that density, in r²SCAN+rVV10 by our DFT code.", "known_error": "It was within 1.5 GPa of VASP's in 19 films. It depends on the quench, and isn't a prediction of a deposited film's stress.", "gpa": -4.0}, "thermal_conductivity": {"method": "Calculated by the harmonic theory of Allen and Feldman, in r²SCAN+rVV10 without spin, by our plane-wave PAW DFT code. That relaxed each cell's atoms again at its volume, to 0.003 eV/Å, and found its force constants by perturbation theory, at 500 eV and the k-point (¼, ¼, ¼). They were interpolated to 4×4×4 wavevectors, with the long-ranged forces of the Born charges. Those forces are left out in cells 2, 4 and 5, where the filled and empty levels at that k-point, which may be a defect's, lie within 0.5 eV, and the levels there are smeared by 0.05 eV. A mode's diffusivity sums its couplings to the others by the heat flux, and we gave that sum's delta function a Gaussian's standard deviation of 1.8 to 1.9 meV, which is four spacings of the lower half of the modes. The modes have Bose–Einstein statistics, and the structure is frozen at every temperature. Anharmonicity, the long free paths of sound waves, any electrons' heat and a film's interfaces are left out.", "known_error": "It failed its check, and can read far too low. For 17 films of silicon nitride, silicon and carbon at room temperature, it gave a median 0.7 of the measured value, and 0.4 to 1.0 for eight in ten. It told them apart no better than one constant does. Hydrogenated silicon came out at a third of the measured value, and a bulk diamond-like carbon at under a tenth. Three carbon films read 0.8 to 1.5 at room temperature, and 0.4 to 0.9 at 100 K.", "numerical_tests": "In tests on ten networks' cells, more k-points moved the value at 300 K by 1% or less, and the Born charges' forces by up to 3%. Twice the atoms raised silicon's by 11%. VASP's force constants, with our own sum, agreed within about 1% in one cell.", "cautions": ["Some of these results are doubtful; see the notes after them."], "at_300_k_w_per_m_k": 1.38, "its_standard_error_over_the_cells": 0.02, "by_cell_at_300_k_w_per_m_k": {"1": 1.39, "2": 1.36, "3": 1.44, "4": 1.38, "5": 1.32}, "thermal_diffusivity_at_300_k_mm2_per_s": 0.65, "by_temperature_w_per_m_k": {"100 K": 0.529, "150 K": 0.854, "200 K": 1.09, "250 K": 1.26, "300 K": 1.38, "400 K": 1.53, "500 K": 1.62, "600 K": 1.67}, "notes_on_the_results": {"cautions": ["In every cell, halving or doubling the Gaussian changes the value at 300 K by 11 to 16%.", "In every cell, halving or doubling the Gaussian changes the value at 100 K by 26 to 33%."]}}, "minimum_thermal_conductivity": {"method": "Cahill and Pohl's formula, for comparison, with the speeds of sound from Voigt's averages of VASP's r²SCAN+rVV10 elastic constants. For those a learned potential proposed how the ions follow a strain.", "known_error": "For 17 films, the value at 300 K was a median 0.75 of the measured one, and 0.55 to 1.5 for eight in ten. It told them apart no better than one constant does.", "longitudinal_and_transverse_speeds_km_per_s": [10.8, 6.67], "at_300_k_w_per_m_k": 1.7, "at_high_temperature_w_per_m_k": 2.8}, "thermodynamics": {"method": "Our harmonic sums over the same r²SCAN+rVV10 modes of our DFT code, at constant volume.", "known_error": "They weren't checked against measurements. They leave out anharmonicity, expansion, the glass transition and the configurational entropy.", "heat_capacity_j_per_g_k": {"100 K": 0.149, "150 K": 0.322, "200 K": 0.495, "250 K": 0.653, "300 K": 0.787, "400 K": 0.988, "500 K": 1.12, "600 K": 1.21}, "vibrational_entropy_at_300_k_j_per_k_and_mole_of_atoms": 8.75, "zero_point_energy_mev_per_atom": 123.0}, "vibrations": {"method": "Our sums over the same harmonic r²SCAN+rVV10 modes and Allen–Feldman diffusivities of our DFT code, with the cells pooled. A participation ratio is 1 where all atoms share a mode's energy equally.", "known_error": "They weren't checked against measurements. In four cells of various glasses, VASP's wavenumbers agreed within about 5 cm⁻¹ (root mean square). So small a cell describes the lowest band poorly, and overstates a localised mode's participation ratio.", "columns": ["per cent of the modes", "their mean diffusivity in mm²/s", "per cent of the conductivity at 300 K", "their mean participation ratio at Γ", "per cent of the infrared intensity at Γ, by the Born charges of cells 1 and 3"], "by_wavenumber_per_cm": {"0 to 200": [4.1, 2.433, 28.2, 0.37, 0.2], "200 to 400": [23.7, 0.814, 47.6, 0.38, 2.0], "400 to 600": [21.3, 0.432, 17.6, 0.4, 10.1], "600 to 800": [22.7, 0.17, 4.8, 0.27, 38.9], "800 to 1000": [17.4, 0.114, 1.6, 0.17, 33.3], "1000 to 1200": [6.7, 0.049, 0.2, 0.07, 11.7], "1200 to 1400": [1.2, 0.011, 0.0, 0.03, 1.7], "1400 to 1600": [0.3, 0.0, 0.0, 0.02, 0.0], "1600 to 1800": [0.1, 0.004, 0.0, 0.02, 1.1], "2000 to 2200": [0.4, 0.002, 0.0, 0.01, 0.8], "2200 to 2400": [0.3, 0.0, 0.0, 0.01, 0.0], "2400 to 2600": [0.1, 0.0, 0.0, 0.01, 0.0], "2600 to 2800": [0.1, 0.0, 0.0, 0.01, 0.0], "2800 to 3000": [0.9, 0.002, 0.0, 0.01, 0.1], "3000 to 3200": [0.8, 0.0, 0.0, 0.01, 0.1]}}, "notes_on_the_results": {"remarks": ["1 of the 6 melts ended with crystallites or stacked layers, and is left out."]}, "run_times": ["r²SCAN+rVV10 relaxation, perturbation theory with a field and Allen–Feldman sums in our DFT code, 2 runs (106 atoms): 595 to 681 s each on 16 vCPUs (AMD EPYC).", "r²SCAN+rVV10 relaxation, perturbation theory and Allen–Feldman sums in our DFT code, 3 runs (105 to 106 atoms): 427 to 465 s each on 16 vCPUs (AMD EPYC)."]}